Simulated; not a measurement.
{"formula": "MnCr2Ti3(PO4)6", "space_group": "P1", "property": "magnetic ground state among collinear orders", "method": {"name": "r²SCAN+U (U = 1.7 eV on Mn, 1 eV on Cr and 1.4 eV on Ti)", "program": "dft", "known_error": "On oxides and halides with a U in our tests, it told rightly whether a magnet has a net moment or is an antiferromagnet in 158 of 184, missed measured ordered moments by 0.3 μB on average, and gave an order to 10 of 11 that really have none. Its competing phases and elements may have used any of our builds. Put on one zero, their energies agreed within 0.13 meV per atom in nine of ten, but about one magnetic run in fifty ended in another state."}, "notes": ["The moments are spins alone, and a site's is that within a sphere whose radius is about 0.4 of its atom's shortest bond.", "A label such as Cr2 counts that element's sites, in the structure's order.", "In our tests on oxides, the gap in r²SCAN with a U missed measured ones by 0.5 eV on average, and was about as often too wide as too narrow.", "With a U, an order of the d orbitals can distort a crystal far more than it really does."], "caution": "Some of these results are doubtful; see the notes after them.", "structure": {"cell": {"a": 8.457, "b": 8.459, "c": 8.614, "alpha": 91.71, "beta": 118.28, "gamma": 119.05}, "sites": [["Mn", "1a", 0, 0, 0], ["Cr", "1a", 0.2861, 0.3583, 0.6444], ["Cr", "1a", 0.2864, 0.8595, 0.1416], ["Ti", "1a", 0.5815, 0.7167, 0.2905], ["Ti", "1a", 0.5877, 0.2137, 0.7946], ["Ti", "1a", 0.9974, 0.5047, 0.4976], ["P", "1a", 0.0882, 0.4153, 0.1839], ["P", "1a", 0.0877, 0.9046, 0.404], ["P", "1a", 0.4965, 0.807, 0.8962], ["P", "1a", 0.5065, 0.3104, 0.1089], ["P", "1a", 0.7719, 0.5991, 0.677], ["P", "1a", 0.8084, 0.1095, 0.6049], ["O", "1a", 0.1021, 0.7544, 0.4939], ["O", "1a", 0.1192, 0.2598, 0.1625], ["O", "1a", 0.1199, 0.4581, 0.3751], ["O", "1a", 0.1233, 0.8949, 0.2483], ["O", "1a", 0.2615, 0.1037, 0.5615], ["O", "1a", 0.2618, 0.6099, 0.1905], ["O", "1a", 0.3004, 0.6118, 0.7335], ["O", "1a", 0.3478, 0.1213, 0.1111], ["O", "1a", 0.4671, 0.8107, 0.061], ["O", "1a", 0.4732, 0.2871, 0.9157], ["O", "1a", 0.4846, 0.4755, 0.148], ["O", "1a", 0.4941, 0.9767, 0.8334], ["O", "1a", 0.5943, 0.4419, 0.7009], ["O", "1a", 0.6241, 0.9436, 0.4158], ["O", "1a", 0.6538, 0.6587, 0.5159], ["O", "1a", 0.6887, 0.1725, 0.6543], ["O", "1a", 0.6985, 0.8201, 0.9504], ["O", "1a", 0.7381, 0.3733, 0.2589], ["O", "1a", 0.858, 0.5076, 0.6114], ["O", "1a", 0.8617, 0.8629, 0.3336], ["O", "1a", 0.865, 0.3657, 0.0187], ["O", "1a", 0.9399, 0.0612, 0.756], ["O", "1a", 0.9621, 0.7583, 0.8599], ["O", "1a", 0.9678, 0.2687, 0.5645]], "relaxed_in": "r²SCAN+U (U = 1.7 eV on Mn, 1 eV on Cr and 1.4 eV on Ti)", "starting_structure": "a calculated one from the Materials Project"}, "values": {"magnetic_order": "antiferromagnetic", "kind_of_order_is_decided_in_this_method": false, "net_moment_μB_per_formula_unit": 0.0, "site_moments_μB": {"Mn": [4.13, -4.13], "Cr2": [3.18, -3.18], "Cr1": [3.26, -3.26], "Ti1": [0.03, -0.03]}, "list_of_orders": [{"order": "the ground state's order (spins opposed in all of the Cr2–Mn pairs at 3.00 Å, 2/3 of the Cr1–Mn pairs at 4.99 Å, all of the Cr1–Cr2 pairs at 5.96 Å and none at 6.12 Å)", "energy_meV_per_magnetic_atom": -6.8}, {"order": "spins opposed in all of the Cr2–Mn pairs at 3.00 Å, 1/3 of the Cr1–Mn pairs at 4.99 Å, none of the Cr1–Cr2 pairs at 5.96 Å and all at 6.12 Å", "energy_meV_per_magnetic_atom": -6.6}, {"order": "spins opposed in all of the Cr2–Mn pairs at 3.00 Å, none of the Cr1–Mn pairs at 4.99 Å, all of the Cr1–Cr2 pairs at 5.96 Å and half at 6.12 Å", "energy_meV_per_magnetic_atom": -6.4}, {"order": "Cr opposed to Mn (spins opposed in all of the Cr2–Mn pairs at 3.00 Å, all of the Cr1–Mn pairs at 4.99 Å, none of the Cr1–Cr2 pairs at 5.96 Å and none at 6.12 Å)", "energy_meV_per_magnetic_atom": -5.7}, {"order": "parallel spins", "energy_meV_per_magnetic_atom": 0}]}, "ground_state": {"method": "r²SCAN+U", "program": "dft", "energy_above_hull_meV_per_atom": 54}, "notes_on_the_results": {"notes": ["By their coarse meshes of k-points, the list's energies can be several meV off.", "The crystal's relaxation began in space group R3 with 36 atoms in the primitive cell, and didn't keep that symmetry.", "The magnetic order is undecided, since the lowest states are too close to rank with confidence. One of them has a net moment of 5.0 μB per formula unit, and the values are for another. Spins are opposed in all of the Cr2–Mn pairs at 2.97 Å. The spins form (−1 1 1) layers 1.7 to 4.3 Å apart, two up and two down.", "This is the lowest state found from 32 collinear starts. The list's distances and energies, per Mn or Cr atom, are from rougher runs with fewer k-points, on the structure relaxed from parallel spins. With the two compared states relaxed and with the full k-points, this state lies 7.4 meV per Mn or Cr atom below parallel spins. The list leaves out further states, from −6.3 up.", "The electrons with a U may settle in several states, and this is the lowest that a search found in this cell. The orbitals with a U have less symmetry than the starting structure, and the atoms were free to follow. A run that starts from free atoms' orbitals, with high parallel spins, ends instead in a metal. That lies 15 meV per atom above the lowest state that a search of the orbitals finds, with both on a starting guess that a learned potential had relaxed and DFT hadn't."]}}